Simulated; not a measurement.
{"formula": "CsUO3", "space_group": "Pm-3m", "property": "relaxed structure and formation energy", "method": {"name": "r²SCAN+U (U = 1 eV on uranium)", "program": "dft", "known_error": "On oxides and halides of Ce and uranium in our tests, it missed measured formation enthalpies by 0.04 eV per atom on average."}, "notes": ["A learned potential took the relaxation's first steps, and DFT finished it. No distortion of lower symmetry was looked for, except any that an order of spins or orbitals brings, so the crystal may be unstable against one.", "The values with spin–orbit coupling rest on a further run, with no atom moved and the spins started along c. All the others leave it out.", "The hull is built from a list of measured and predicted phases of these elements, in the same method. Most of those were relaxed by a learned potential and then loosely by DFT, which in a few left the potential's cell as it was.", "The energies of the metals with a U, and of O₂, F₂ and Cl₂, each have a shift that is fitted to measured formation enthalpies.", "The formation energy is relative to bcc Cs, uranium's fitted energy and O₂'s fitted energy.", "The relaxed crystal is itself among the listed phases, one from the Materials Project.", "The moments on uranium are the spins alone, without the orbital moment, which opposes the spin and is usually as large or larger. The real moments on uranium, and their order, may be quite different, or they may vanish.", "Uranium has no stable isotope, so this crystal is radioactive.", "Its gap is called direct or indirect in the zone of the magnetic cell, which is twice as large as the crystal's primitive cell and folds its bands.", "The formation energy isn't corrected for spin–orbit coupling.", "In our tests on UO₂, CeO₂ and CeF₃, the gap in r²SCAN+U was about 1 to 3 eV too narrow (against the measured gaps in Chen and Kaltsoyannis, J. Phys. Chem. C 126, 11426, 2022; Lukens et al., Chemical Science, 2023; and Itoh et al., Journal of Luminescence, 2009).", "With spin–orbit coupling a gap in r²SCAN+U is usually too narrow, so it needn't be nearer the real one than the gap without.", "r²SCAN+U can choose the wrong magnetic order, or give one to a crystal that really has none."], "caution": "Some of these results are doubtful; see the notes after them.", "structure": {"cell": {"a": 4.39}, "sites": [["Cs", "1a", 0, 0, 0], ["U", "1b", 0.5, 0.5, 0.5], ["O", "3c", 0, 0.5, 0.5]], "relaxed_in": "r²SCAN+U (U = 1 eV on uranium)", "before_relaxation": {"source": "a calculated one from the Materials Project", "space_group": "Pm-3m", "cell": {"a": 4.415}, "sites": [["Cs", "1a", 0, 0, 0], ["U", "1b", 0.5, 0.5, 0.5], ["O", "3c", 0, 0.5, 0.5]]}}, "values": {"formation_energy_eV_per_atom": -3.084, "energy_above_hull_meV_per_atom": 0, "band_gap_eV": 2.38, "gap_is_direct": false, "least_direct_gap_eV": 2.4, "density_g_per_cm3": 8.22, "volume_Å3_per_atom": 16.92, "magnetic_order": "antiferromagnetic", "kind_of_order_is_decided_in_this_method": true, "net_moment_μB_per_formula_unit": 0.0, "band_gap_with_spin_orbit_eV": 1.96, "dimensions_of_bonding": 3, "is_polar": false, "nearest_neighbours_Å": {"U–O": 2.2, "Cs–O": 3.1}, "neighbours": {"Cs": "12 O at 3.10 Å [CsO₁₂ cuboctahedron]", "U": "6 O at 2.20 Å [UO₆ octahedron]", "O": "2 U at 2.20 Å (180° apart) and 4 Cs at 3.10 Å"}, "shortest_distances_of_other_pairs_Å": {"Cs–U": 3.8}, "lowest_mixture_of_other_formulas": [{"formula": "Cs2UO4", "space_group": "I4/mmm", "share_of_atoms": 0.7, "formation_energy_eV_per_atom": -2.807, "structure_is_from": "the Materials Project"}, {"formula": "UO2", "space_group": "Cmce", "share_of_atoms": 0.3, "formation_energy_eV_per_atom": -3.696, "structure_is_from": "our own calculations"}], "energy_above_that_mixture_meV_per_atom": -10}, "notes_on_the_results": {"notes": ["Through its 6 O, U shares corners with 6 U (U–O–U 180°). That count leaves out Cs.", "Another structure of this formula, one built by analogy with a form of NaUO₃, in space group P4/mbm, is level with the crystal, and has nearly the same volume.", "Occupations of the f shells' natural orbitals, out of 1 for each spin, with U = 1 eV on uranium: U, majority 1.00, 0.22 × 3, 0.08 × 3 and minority 0.16 × 3, 0.08 × 3, 0.00. These 5f orbitals are found without spin–orbit coupling, which would mix them, so the real states are combinations of them.", "The electrons with a U may settle in several states, and this is the lowest that a search found in this cell."]}, "run_times": {"relaxation_and_ground_state": ["r²SCAN+U single point, 14 runs: from 3 s (5 atoms, 5×5×5 k-mesh, light settings) to 20 s (10 atoms, 6×6×6 k-mesh, spin-polarised) on 4 vCPUs, summing to 2.3 min.", "r²SCAN+U search for the lowest filling of the orbitals, 2 runs (spin-polarised, light settings): 7 s (10 atoms, 16 k-points) and 20 s (5 atoms, 32 k-points) on 4 vCPUs (AMD EPYC).", "r²SCAN+U relaxation (5 atoms, 108 k-points, spin-polarised, 5 steps): 19 s on 4 vCPUs (Intel Xeon).", "r²SCAN+U single point with band energies, 3 runs (10 atoms, spin-polarised): from 16 s (4×4×4 k-mesh, bands at 10 k-points) to 24 s (6×6×6 k-mesh, bands at 33 k-points) on 4 vCPUs (Intel Xeon), summing to 61 s.", "r²SCAN+U+SOC single point with band energies (10 atoms, 4×4×4 k-mesh, bands at 10 k-points): 98 s on 4 vCPUs (AMD EPYC).", "r²SCAN+U+SOC single point with band energies (10 atoms, 4×4×4 k-mesh, with a search for the band edges over many further k-points): 88 s on 16 vCPUs (AMD EPYC).", "Together these used 46 vCPU-minutes."]}}